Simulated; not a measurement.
{"formula": "Li3(N2H4)(BH4)3", "space_group": "P2_1", "property": "infrared spectrum", "method": {"name": "r²SCAN, from the harmonic vibrations at Γ and the Born charges", "program": "dft", "known_error": "In our tests of r²SCAN on 200 measured infrared and Raman lines of 41 crystals, half of the frequencies were within 1.6% and nine in ten within 7%, soft ones worst, but no intensity was compared with a measurement."}, "notes": ["By symmetry, the optical modes are 71A + 70B, seen in both Raman and infrared spectra.", "Only a few kinds of bond are examined in naming a mode's motion, so it may also stretch others.", "The lines are at their harmonic, transverse frequencies, and a negative one is imaginary. Stability away from Γ wasn't calculated. Intensities are areas, averaged over directions and for a mole of the formula as it's written. A relative one has the largest as 100. Brackets give the direction of the field that is absorbed. Only the main shares of the kinetic energy are given.", "Harmonic stretches of bonds to H lie several per cent above the real ones.", "The remaining notes are on the crystal's structure and ground state.", "The gap in r²SCAN is typically 20 to 30% too narrow, by our tests."], "caution": "Some of these results are doubtful; see the notes after them.", "structure": {"cell": {"a": 7.466, "b": 6.889, "c": 7.644, "beta": 92.42}, "sites": [["Li", "2a", 0.0859, 0, 0.3126], ["Li", "2a", 0.2965, 0.4988, 0.2072], ["Li", "2a", 0.3015, 0.2614, 0.7359], ["B", "2a", 0.1191, 0.3188, 0.4322], ["B", "2a", 0.1425, 0.471, 0.9206], ["B", "2a", 0.3855, 0.8592, 0.2595], ["N", "2a", 0.3001, 0.9724, 0.8049], ["N", "2a", 0.4538, 0.8698, 0.7402], ["H", "2a", 0.0085, 0.9045, 0.0859], ["H", "2a", 0.0299, 0.829, 0.5098], ["H", "2a", 0.1004, 0.2897, 0.2745], ["H", "2a", 0.148, 0.6114, 0.0161], ["H", "2a", 0.1881, 0.5246, 0.7761], ["H", "2a", 0.1863, 0.8953, 0.7751], ["H", "2a", 0.2044, 0.4662, 0.4595], ["H", "2a", 0.1994, 0.1799, 0.4984], ["H", "2a", 0.2434, 0.343, 0.9755], ["H", "2a", 0.2704, 0.7711, 0.3363], ["H", "2a", 0.3241, 1.0073, 0.1942], ["H", "2a", 0.3149, 0.9682, 0.9379], ["H", "2a", 0.4424, 0.7576, 0.1434], ["H", "2a", 0.4392, 0.8718, 0.6072], ["H", "2a", 0.4469, 0.7268, 0.7739], ["H", "2a", 0.5052, 0.9047, 0.365]], "relaxed_in": "r²SCAN", "starting_structure": "a measured one from the Crystallography Open Database"}, "values": {"infrared_active_lines": 141, "strongest_line_cm-1": null, "as_calculated_for_the_unstable_structure": {"strongest_line_cm-1": 2406, "its_intensity_km_per_mol": 647, "total_intensity_km_per_mol": 6756, "highest_polar_longitudinal_frequency_cm-1": 3495, "lines": [{"frequency_cm-1": -66, "symmetry": "B (⊥ b)", "relative_intensity": 0, "raman_active": true, "kinetic_energy": "H 81%", "motion": "turns BH₄ groups"}, {"frequency_cm-1": 64, "symmetry": "A (∥ b)", "relative_intensity": 2, "raman_active": true, "kinetic_energy": "H 58%, B 17%"}, {"frequency_cm-1": 74, "symmetry": "B (⊥ b)", "relative_intensity": 2, "raman_active": true, "kinetic_energy": "H 58%, N 19%"}, {"frequency_cm-1": 81, "symmetry": "A (∥ b)", "relative_intensity": 0, "raman_active": true, "kinetic_energy": "N 42%, H 28%, B 20%"}, {"frequency_cm-1": 89, "symmetry": "A (∥ b)", "relative_intensity": 0, "raman_active": true, "kinetic_energy": "N 53%, H 18%, Li 16%", "motion": "shifts N₂H₄ groups"}, {"frequency_cm-1": 90, "symmetry": "B (⊥ b)", "relative_intensity": 0, "raman_active": true, "kinetic_energy": "N 41%, H 21%, B 21%"}, {"frequency_cm-1": 102, "symmetry": "A (∥ b)", "relative_intensity": 0, "raman_active": true, "kinetic_energy": "B 30%, N 28%, H 24%"}, {"frequency_cm-1": 115, "symmetry": "B (⊥ b)", "relative_intensity": 1, "raman_active": true, "kinetic_energy": "H 37%, N 30%, B 23%"}, {"frequency_cm-1": 128, "symmetry": "B (⊥ b)", "relative_intensity": 0, "raman_active": true, "kinetic_energy": "N 33%, H 28%, B 26%"}, {"frequency_cm-1": 144, "symmetry": "A (∥ b)", "relative_intensity": 1, "raman_active": true, "kinetic_energy": "B 32%, H 32%, Li 26%"}, {"frequency_cm-1": 147, "symmetry": "A (∥ b)", "relative_intensity": 0, "raman_active": true, "kinetic_energy": "B 38%, H 23%, Li 20%"}, {"frequency_cm-1": 152, "symmetry": "A (∥ b)", "relative_intensity": 1, "raman_active": true, "kinetic_energy": "B 40%, H 29%, N 21%"}, {"frequency_cm-1": 156, "symmetry": "B (⊥ b)", "relative_intensity": 2, "raman_active": true, "kinetic_energy": "H 37%, N 33%, Li 20%"}, {"frequency_cm-1": 157, "symmetry": "A (∥ b)", "relative_intensity": 0, "raman_active": true, "kinetic_energy": "B 35%, Li 24%, H 22%"}, {"frequency_cm-1": 171, "symmetry": "B (⊥ b)", "relative_intensity": 11, "raman_active": true, "kinetic_energy": "Li 37%, H 23%, B 23%"}, {"frequency_cm-1": 179, "symmetry": "A (∥ b)", "relative_intensity": 1, "raman_active": true, "kinetic_energy": "Li 37%, H 29%, B 26%"}, {"frequency_cm-1": 181, "symmetry": "A (∥ b)", "relative_intensity": 0, "raman_active": true, "kinetic_energy": "B 36%, Li 32%, H 27%"}, {"frequency_cm-1": 184, "symmetry": "B (⊥ b)", "relative_intensity": 0, "raman_active": true, "kinetic_energy": "Li 37%, N 24%, B 20%"}, {"frequency_cm-1": 187, "symmetry": "B (⊥ b)", "relative_intensity": 6, "raman_active": true, "kinetic_energy": "H 36%, Li 28%, B 27%"}, {"frequency_cm-1": 189, "symmetry": "A (∥ b)", "relative_intensity": 0, "raman_active": true, "kinetic_energy": "B 31%, H 31%, N 27%"}, {"frequency_cm-1": 203, "symmetry": "A (∥ b)", "relative_intensity": 1, "raman_active": true, "kinetic_energy": "B 31%, Li 28%, H 25%"}, {"frequency_cm-1": 206, "symmetry": "B (⊥ b)", "relative_intensity": 0, "raman_active": true, "kinetic_energy": "B 41%, N 22%, H 22%", "motion": "shifts BH₄ groups"}, {"frequency_cm-1": 214, "symmetry": "B (⊥ b)", "relative_intensity": 0, "raman_active": true, "kinetic_energy": "B 54%, H 24%", "motion": "shifts BH₄ groups"}, {"frequency_cm-1": 214, "symmetry": "A (∥ b)", "relative_intensity": 7, "raman_active": true, "kinetic_energy": "B 41%, H 34%"}, {"frequency_cm-1": 222, "symmetry": "B (⊥ b)", "relative_intensity": 12, "raman_active": true, "kinetic_energy": "B 50%, H 28%, Li 16%", "motion": "shifts BH₄ groups"}, {"frequency_cm-1": 225, "symmetry": "B (⊥ b)", "relative_intensity": 0, "raman_active": true, "kinetic_energy": "B 45%, H 28%, Li 16%", "motion": "shifts BH₄ groups"}, {"frequency_cm-1": 234, "symmetry": "A (∥ b)", "relative_intensity": 5, "raman_active": true, "kinetic_energy": "H 66%, Li 20%", "motion": "turns BH₄ groups"}, {"frequency_cm-1": 241, "symmetry": "A (∥ b)", "relative_intensity": 1, "raman_active": true, "kinetic_energy": "Li 48%, H 33%"}, {"frequency_cm-1": 249, "symmetry": "B (⊥ b)", "relative_intensity": 14, "raman_active": true, "kinetic_energy": "Li 39%, B 32%, H 28%"}, {"frequency_cm-1": 250, "symmetry": "A (∥ b)", "relative_intensity": 2, "raman_active": true, "kinetic_energy": "B 47%, H 24%, Li 23%", "motion": "shifts BH₄ groups"}, {"frequency_cm-1": 260, "symmetry": "B (⊥ b)", "relative_intensity": 13, "raman_active": true, "kinetic_energy": "Li 44%, B 35%, H 18%"}, {"frequency_cm-1": 277, "symmetry": "B (⊥ b)", "relative_intensity": 8, "raman_active": true, "kinetic_energy": "Li 62%, B 20%"}, {"frequency_cm-1": 281, "symmetry": "A (∥ b)", "relative_intensity": 1, "raman_active": true, "kinetic_energy": "Li 48%, B 27%, H 21%"}, {"frequency_cm-1": 287, "symmetry": "B (⊥ b)", "relative_intensity": 17, "raman_active": true, "kinetic_energy": "Li 46%, B 22%, H 18%"}, {"frequency_cm-1": 292, "symmetry": "A (∥ b)", "relative_intensity": 3, "raman_active": true, "kinetic_energy": "Li 46%, B 25%, H 18%"}, {"frequency_cm-1": 306, "symmetry": "A (∥ b)", "relative_intensity": 26, "raman_active": true, "kinetic_energy": "Li 41%, B 27%, H 22%"}, {"frequency_cm-1": 308, "symmetry": "B (⊥ b)", "relative_intensity": 11, "raman_active": true, "kinetic_energy": "B 41%, H 28%, Li 23%"}, {"frequency_cm-1": 313, "symmetry": "B (⊥ b)", "relative_intensity": 6, "raman_active": true, "kinetic_energy": "H 74%", "motion": "turns BH₄ groups"}, {"frequency_cm-1": 314, "symmetry": "A (∥ b)", "relative_intensity": 2, "raman_active": true, "kinetic_energy": "H 61%, B 19%, Li 17%"}, {"frequency_cm-1": 324, "symmetry": "B (⊥ b)", "relative_intensity": 9, "raman_active": true, "kinetic_energy": "Li 36%, B 34%, H 24%"}, {"frequency_cm-1": 325, "symmetry": "A (∥ b)", "relative_intensity": 7, "raman_active": true, "kinetic_energy": "Li 43%, B 30%, H 25%"}, {"frequency_cm-1": 336, "symmetry": "B (⊥ b)", "relative_intensity": 13, "raman_active": true, "kinetic_energy": "Li 50%, H 39%"}, {"frequency_cm-1": 341, "symmetry": "A (∥ b)", "relative_intensity": 5, "raman_active": true, "kinetic_energy": "Li 42%, H 34%, B 21%"}, {"frequency_cm-1": 365, "symmetry": "A (∥ b)", "relative_intensity": 0, "raman_active": true, "kinetic_energy": "Li 53%, H 33%"}, {"frequency_cm-1": 368, "symmetry": "B (⊥ b)", "relative_intensity": 19, "raman_active": true, "kinetic_energy": "Li 54%, H 24%, B 18%"}, {"frequency_cm-1": 385, "symmetry": "B (⊥ b)", "relative_intensity": 0, "raman_active": true, "kinetic_energy": "H 76%, Li 19%", "motion": "turns BH₄ groups"}, {"frequency_cm-1": 387, "symmetry": "A (∥ b)", "relative_intensity": 0, "raman_active": true, "kinetic_energy": "H 81%, Li 15%", "motion": "turns BH₄ groups"}, {"frequency_cm-1": 409, "symmetry": "A (∥ b)", "relative_intensity": 0, "raman_active": true, "kinetic_energy": "H 58%, Li 29%"}, {"frequency_cm-1": 412, "symmetry": "B (⊥ b)", "relative_intensity": 9, "raman_active": true, "kinetic_energy": "H 72%, Li 21%", "motion": "turns BH₄ groups"}, {"frequency_cm-1": 420, "symmetry": "B (⊥ b)", "relative_intensity": 27, "raman_active": true, "kinetic_energy": "H 47%, Li 40%"}, {"frequency_cm-1": 421, "symmetry": "A (∥ b)", "relative_intensity": 1, "raman_active": true, "kinetic_energy": "H 58%, Li 31%"}, {"frequency_cm-1": 428, "symmetry": "B (⊥ b)", "relative_intensity": 17, "raman_active": true, "kinetic_energy": "H 64%, Li 19%, N 16%", "motion": "turns N₂H₄ groups"}, {"frequency_cm-1": 436, "symmetry": "B (⊥ b)", "relative_intensity": 11, "raman_active": true, "kinetic_energy": "Li 52%, H 37%"}, {"frequency_cm-1": 437, "symmetry": "A (∥ b)", "relative_intensity": 13, "raman_active": true, "kinetic_energy": "Li 52%, H 39%"}, {"frequency_cm-1": 440, "symmetry": "A (∥ b)", "relative_intensity": 1, "raman_active": true, "kinetic_energy": "H 75%"}, {"frequency_cm-1": 454, "symmetry": "B (⊥ b)", "relative_intensity": 2, "raman_active": true, "kinetic_energy": "H 81%, Li 15%", "motion": "turns BH₄ groups"}, {"frequency_cm-1": 454, "symmetry": "A (∥ b)", "relative_intensity": 0, "raman_active": true, "kinetic_energy": "H 72%, Li 22%"}, {"frequency_cm-1": 458, "symmetry": "B (⊥ b)", "relative_intensity": 4, "raman_active": true, "kinetic_energy": "H 58%, Li 35%"}, {"frequency_cm-1": 477, "symmetry": "A (∥ b)", "relative_intensity": 2, "raman_active": true, "kinetic_energy": "H 65%, Li 28%"}, {"frequency_cm-1": 490, "symmetry": "B (⊥ b)", "relative_intensity": 1, "raman_active": true, "kinetic_energy": "H 68%, Li 25%", "motion": "turns BH₄ groups"}, {"frequency_cm-1": 494, "symmetry": "A (∥ b)", "relative_intensity": 2, "raman_active": true, "kinetic_energy": "H 67%, Li 27%", "motion": "turns BH₄ groups"}, {"frequency_cm-1": 523, "symmetry": "A (∥ b)", "relative_intensity": 0, "raman_active": true, "kinetic_energy": "H 78%, Li 19%", "motion": "turns BH₄ groups"}, {"frequency_cm-1": 526, "symmetry": "B (⊥ b)", "relative_intensity": 5, "raman_active": true, "kinetic_energy": "H 80%, Li 16%", "motion": "turns BH₄ groups"}, {"frequency_cm-1": 563, "symmetry": "A (∥ b)", "relative_intensity": 4, "raman_active": true, "kinetic_energy": "H 83%", "motion": "bends N₂H₄ groups"}, {"frequency_cm-1": 582, "symmetry": "B (⊥ b)", "relative_intensity": 3, "raman_active": true, "kinetic_energy": "H 81%", "motion": "bends N₂H₄ groups"}, {"frequency_cm-1": 959, "symmetry": "A (∥ b)", "relative_intensity": 5, "raman_active": true, "kinetic_energy": "N 86%", "motion": "stretches N–N"}, {"frequency_cm-1": 959, "symmetry": "B (⊥ b)", "relative_intensity": 2, "raman_active": true, "kinetic_energy": "N 86%", "motion": "stretches N–N"}, {"frequency_cm-1": 1080, "symmetry": "A (∥ b)", "relative_intensity": 1, "raman_active": true, "kinetic_energy": "H 83%, B 17%", "motion": "bends BH₄ groups"}, {"frequency_cm-1": 1086, "symmetry": "B (⊥ b)", "relative_intensity": 6, "raman_active": true, "kinetic_energy": "H 83%, B 16%", "motion": "bends BH₄ groups"}, {"frequency_cm-1": 1090, "symmetry": "A (∥ b)", "relative_intensity": 1, "raman_active": true, "kinetic_energy": "H 84%, B 15%", "motion": "bends BH₄ groups"}, {"frequency_cm-1": 1093, "symmetry": "B (⊥ b)", "relative_intensity": 4, "raman_active": true, "kinetic_energy": "H 84%, B 15%", "motion": "bends BH₄ groups"}, {"frequency_cm-1": 1105, "symmetry": "B (⊥ b)", "relative_intensity": 3, "raman_active": true, "kinetic_energy": "H 85%", "motion": "bends BH₄ groups"}, {"frequency_cm-1": 1106, "symmetry": "A (∥ b)", "relative_intensity": 0, "raman_active": true, "kinetic_energy": "H 85%, B 15%", "motion": "bends BH₄ groups"}, {"frequency_cm-1": 1107, "symmetry": "B (⊥ b)", "relative_intensity": 6, "raman_active": true, "kinetic_energy": "H 86%", "motion": "bends BH₄ groups"}, {"frequency_cm-1": 1107, "symmetry": "A (∥ b)", "relative_intensity": 3, "raman_active": true, "kinetic_energy": "H 86%", "motion": "bends BH₄ groups"}, {"frequency_cm-1": 1122, "symmetry": "A (∥ b)", "relative_intensity": 4, "raman_active": true, "kinetic_energy": "H 87%", "motion": "bends BH₄ groups"}, {"frequency_cm-1": 1123, "symmetry": "B (⊥ b)", "relative_intensity": 4, "raman_active": true, "kinetic_energy": "H 87%", "motion": "bends BH₄ groups"}, {"frequency_cm-1": 1128, "symmetry": "B (⊥ b)", "relative_intensity": 0, "raman_active": true, "kinetic_energy": "H 85%", "motion": "bends BH₄ groups"}, {"frequency_cm-1": 1129, "symmetry": "A (∥ b)", "relative_intensity": 3, "raman_active": true, "kinetic_energy": "H 85%", "motion": "bends BH₄ groups"}, {"frequency_cm-1": 1150, "symmetry": "A (∥ b)", "relative_intensity": 0, "raman_active": true, "kinetic_energy": "H 90%", "motion": "bends N₂H₄ groups"}, {"frequency_cm-1": 1152, "symmetry": "B (⊥ b)", "relative_intensity": 9, "raman_active": true, "kinetic_energy": "H 91%", "motion": "bends N₂H₄ groups"}, {"frequency_cm-1": 1159, "symmetry": "A (∥ b)", "relative_intensity": 8, "raman_active": true, "kinetic_energy": "H 86%", "motion": "bends N₂H₄ groups"}, {"frequency_cm-1": 1161, "symmetry": "B (⊥ b)", "relative_intensity": 3, "raman_active": true, "kinetic_energy": "H 86%", "motion": "bends N₂H₄ groups"}, {"frequency_cm-1": 1198, "symmetry": "A (∥ b)", "relative_intensity": 3, "raman_active": true, "kinetic_energy": "H 88%", "motion": "bends BH₄ groups"}, {"frequency_cm-1": 1198, "symmetry": "B (⊥ b)", "relative_intensity": 9, "raman_active": true, "kinetic_energy": "H 88%", "motion": "bends BH₄ groups"}, {"frequency_cm-1": 1214, "symmetry": "A (∥ b)", "relative_intensity": 2, "raman_active": true, "kinetic_energy": "H 87%", "motion": "bends BH₄ groups"}, {"frequency_cm-1": 1217, "symmetry": "B (⊥ b)", "relative_intensity": 18, "raman_active": true, "kinetic_energy": "H 87%", "motion": "bends BH₄ groups"}, {"frequency_cm-1": 1223, "symmetry": "A (∥ b)", "relative_intensity": 0, "raman_active": true, "kinetic_energy": "H 87%", "motion": "bends BH₄ groups"}, {"frequency_cm-1": 1228, "symmetry": "B (⊥ b)", "relative_intensity": 11, "raman_active": true, "kinetic_energy": "H 87%", "motion": "bends BH₄ groups"}, {"frequency_cm-1": 1259, "symmetry": "A (∥ b)", "relative_intensity": 3, "raman_active": true, "kinetic_energy": "H 99%", "motion": "bends BH₄ groups"}, {"frequency_cm-1": 1260, "symmetry": "B (⊥ b)", "relative_intensity": 0, "raman_active": true, "kinetic_energy": "H 99%", "motion": "bends BH₄ groups"}, {"frequency_cm-1": 1270, "symmetry": "A (∥ b)", "relative_intensity": 0, "raman_active": true, "kinetic_energy": "H 97%", "motion": "bends BH₄ groups"}, {"frequency_cm-1": 1273, "symmetry": "B (⊥ b)", "relative_intensity": 2, "raman_active": true, "kinetic_energy": "H 98%", "motion": "bends BH₄ groups"}, {"frequency_cm-1": 1290, "symmetry": "B (⊥ b)", "relative_intensity": 2, "raman_active": true, "kinetic_energy": "H 99%", "motion": "bends BH₄ groups"}, {"frequency_cm-1": 1291, "symmetry": "A (∥ b)", "relative_intensity": 0, "raman_active": true, "kinetic_energy": "H 98%", "motion": "bends BH₄ groups"}, {"frequency_cm-1": 1313, "symmetry": "A (∥ b)", "relative_intensity": 3, "raman_active": true, "kinetic_energy": "H 80%, N 20%", "motion": "bends N₂H₄ groups"}, {"frequency_cm-1": 1313, "symmetry": "B (⊥ b)", "relative_intensity": 8, "raman_active": true, "kinetic_energy": "H 80%, N 20%", "motion": "bends N₂H₄ groups"}, {"frequency_cm-1": 1329, "symmetry": "A (∥ b)", "relative_intensity": 3, "raman_active": true, "kinetic_energy": "H 98%", "motion": "bends BH₄ groups"}, {"frequency_cm-1": 1331, "symmetry": "B (⊥ b)", "relative_intensity": 0, "raman_active": true, "kinetic_energy": "H 98%", "motion": "bends BH₄ groups"}, {"frequency_cm-1": 1339, "symmetry": "A (∥ b)", "relative_intensity": 0, "raman_active": true, "kinetic_energy": "H 100%", "motion": "bends BH₄ groups"}, {"frequency_cm-1": 1339, "symmetry": "B (⊥ b)", "relative_intensity": 0, "raman_active": true, "kinetic_energy": "H 100%", "motion": "bends BH₄ groups"}, {"frequency_cm-1": 1358, "symmetry": "B (⊥ b)", "relative_intensity": 2, "raman_active": true, "kinetic_energy": "H 99%", "motion": "bends BH₄ groups"}, {"frequency_cm-1": 1361, "symmetry": "A (∥ b)", "relative_intensity": 0, "raman_active": true, "kinetic_energy": "H 99%", "motion": "bends BH₄ groups"}, {"frequency_cm-1": 1413, "symmetry": "A (∥ b)", "relative_intensity": 3, "raman_active": true, "kinetic_energy": "H 83%, N 17%", "motion": "bends N₂H₄ groups"}, {"frequency_cm-1": 1416, "symmetry": "B (⊥ b)", "relative_intensity": 0, "raman_active": true, "kinetic_energy": "H 83%, N 17%", "motion": "bends N₂H₄ groups"}, {"frequency_cm-1": 1666, "symmetry": "A (∥ b)", "relative_intensity": 0, "raman_active": true, "kinetic_energy": "H 93%", "motion": "bends N₂H₄ groups"}, {"frequency_cm-1": 1666, "symmetry": "B (⊥ b)", "relative_intensity": 3, "raman_active": true, "kinetic_energy": "H 95%", "motion": "bends N₂H₄ groups"}, {"frequency_cm-1": 1671, "symmetry": "A (∥ b)", "relative_intensity": 5, "raman_active": true, "kinetic_energy": "H 95%", "motion": "bends N₂H₄ groups"}, {"frequency_cm-1": 1675, "symmetry": "B (⊥ b)", "relative_intensity": 3, "raman_active": true, "kinetic_energy": "H 94%", "motion": "bends N₂H₄ groups"}, {"frequency_cm-1": 2352, "symmetry": "A (∥ b)", "relative_intensity": 18, "raman_active": true, "kinetic_energy": "H 97%", "motion": "stretches B–H"}, {"frequency_cm-1": 2352, "symmetry": "B (⊥ b)", "relative_intensity": 21, "raman_active": true, "kinetic_energy": "H 97%", "motion": "stretches B–H"}, {"frequency_cm-1": 2355, "symmetry": "B (⊥ b)", "relative_intensity": 5, "raman_active": true, "kinetic_energy": "H 98%", "motion": "stretches B–H"}, {"frequency_cm-1": 2356, "symmetry": "A (∥ b)", "relative_intensity": 0, "raman_active": true, "kinetic_energy": "H 98%", "motion": "stretches B–H"}, {"frequency_cm-1": 2367, "symmetry": "A (∥ b)", "relative_intensity": 6, "raman_active": true, "kinetic_energy": "H 99%", "motion": "stretches B–H symmetrically"}, {"frequency_cm-1": 2368, "symmetry": "B (⊥ b)", "relative_intensity": 6, "raman_active": true, "kinetic_energy": "H 99%", "motion": "stretches B–H symmetrically"}, {"frequency_cm-1": 2379, "symmetry": "B (⊥ b)", "relative_intensity": 71, "raman_active": true, "kinetic_energy": "H 91%", "motion": "stretches B–H antisymmetrically"}, {"frequency_cm-1": 2382, "symmetry": "A (∥ b)", "relative_intensity": 6, "raman_active": true, "kinetic_energy": "H 91%", "motion": "stretches B–H antisymmetrically"}, {"frequency_cm-1": 2394, "symmetry": "A (∥ b)", "relative_intensity": 8, "raman_active": true, "kinetic_energy": "H 91%", "motion": "stretches B–H antisymmetrically"}, {"frequency_cm-1": 2400, "symmetry": "B (⊥ b)", "relative_intensity": 6, "raman_active": true, "kinetic_energy": "H 91%", "motion": "stretches B–H antisymmetrically"}, {"frequency_cm-1": 2406, "symmetry": "B (⊥ b)", "relative_intensity": 100, "raman_active": true, "kinetic_energy": "H 91%", "motion": "stretches B–H antisymmetrically"}, {"frequency_cm-1": 2407, "symmetry": "A (∥ b)", "relative_intensity": 5, "raman_active": true, "kinetic_energy": "H 92%", "motion": "stretches B–H antisymmetrically"}, {"frequency_cm-1": 2423, "symmetry": "A (∥ b)", "relative_intensity": 59, "raman_active": true, "kinetic_energy": "H 91%", "motion": "stretches B–H antisymmetrically"}, {"frequency_cm-1": 2424, "symmetry": "B (⊥ b)", "relative_intensity": 71, "raman_active": true, "kinetic_energy": "H 90%", "motion": "stretches B–H antisymmetrically"}, {"frequency_cm-1": 2426, "symmetry": "B (⊥ b)", "relative_intensity": 17, "raman_active": true, "kinetic_energy": "H 91%", "motion": "stretches B–H antisymmetrically"}, {"frequency_cm-1": 2428, "symmetry": "A (∥ b)", "relative_intensity": 14, "raman_active": true, "kinetic_energy": "H 90%", "motion": "stretches B–H antisymmetrically"}, {"frequency_cm-1": 2443, "symmetry": "B (⊥ b)", "relative_intensity": 0, "raman_active": true, "kinetic_energy": "H 92%", "motion": "stretches B–H antisymmetrically"}, {"frequency_cm-1": 2443, "symmetry": "A (∥ b)", "relative_intensity": 0, "raman_active": true, "kinetic_energy": "H 92%", "motion": "stretches B–H antisymmetrically"}, {"frequency_cm-1": 2449, "symmetry": "A (∥ b)", "relative_intensity": 1, "raman_active": true, "kinetic_energy": "H 92%", "motion": "stretches B–H antisymmetrically"}, {"frequency_cm-1": 2450, "symmetry": "B (⊥ b)", "relative_intensity": 24, "raman_active": true, "kinetic_energy": "H 92%", "motion": "stretches B–H antisymmetrically"}, {"frequency_cm-1": 2477, "symmetry": "A (∥ b)", "relative_intensity": 15, "raman_active": true, "kinetic_energy": "H 91%", "motion": "stretches B–H antisymmetrically"}, {"frequency_cm-1": 2478, "symmetry": "A (∥ b)", "relative_intensity": 16, "raman_active": true, "kinetic_energy": "H 91%", "motion": "stretches B–H antisymmetrically"}, {"frequency_cm-1": 2483, "symmetry": "B (⊥ b)", "relative_intensity": 15, "raman_active": true, "kinetic_energy": "H 91%", "motion": "stretches B–H antisymmetrically"}, {"frequency_cm-1": 2492, "symmetry": "B (⊥ b)", "relative_intensity": 18, "raman_active": true, "kinetic_energy": "H 91%", "motion": "stretches B–H antisymmetrically"}, {"frequency_cm-1": 3412, "symmetry": "A (∥ b)", "relative_intensity": 2, "raman_active": true, "kinetic_energy": "H 96%", "motion": "stretches N–H symmetrically"}, {"frequency_cm-1": 3412, "symmetry": "B (⊥ b)", "relative_intensity": 7, "raman_active": true, "kinetic_energy": "H 96%", "motion": "stretches N–H symmetrically"}, {"frequency_cm-1": 3417, "symmetry": "A (∥ b)", "relative_intensity": 3, "raman_active": true, "kinetic_energy": "H 96%", "motion": "stretches N–H symmetrically"}, {"frequency_cm-1": 3418, "symmetry": "B (⊥ b)", "relative_intensity": 4, "raman_active": true, "kinetic_energy": "H 96%", "motion": "stretches N–H symmetrically"}, {"frequency_cm-1": 3480, "symmetry": "A (∥ b)", "relative_intensity": 3, "raman_active": true, "kinetic_energy": "H 91%", "motion": "stretches N–H antisymmetrically"}, {"frequency_cm-1": 3483, "symmetry": "B (⊥ b)", "relative_intensity": 4, "raman_active": true, "kinetic_energy": "H 92%", "motion": "stretches N–H antisymmetrically"}, {"frequency_cm-1": 3490, "symmetry": "B (⊥ b)", "relative_intensity": 50, "raman_active": true, "kinetic_energy": "H 92%", "motion": "stretches N–H antisymmetrically"}, {"frequency_cm-1": 3490, "symmetry": "A (∥ b)", "relative_intensity": 0, "raman_active": true, "kinetic_energy": "H 92%", "motion": "stretches N–H antisymmetrically"}]}}, "ground_state": {"method": "r²SCAN", "program": "dft", "energy_above_hull_meV_per_atom": 94, "magnetic_order": "none"}, "notes_on_the_results": {"notes": ["No line or strength counts as a value, since the structure is unstable.", "The Born charges, as means over directions and each element's atoms, are 1.00 for Li, 0.16 for B, −0.46 for N and −0.16 for H. A line's dipole needn't follow from the mean Born charges, since their principal values run from −0.64 to 0.45 for H.", "An imaginary frequency means that in r²SCAN the crystal would distort along that vibration. Moving the atoms along the vibration at 66i cm⁻¹ would lower the space group to P1.", "The remaining notes are on the crystal's structure and ground state.", "Its volume ends 6% smaller than in the measured structure from which it began, which is beyond the usual error."]}, "run_times": {"this_property": ["r²SCAN DFPT Γ-point phonons, permittivity and Born charges with their ground state (48 atoms, 24 k-points, further k-points of its own for the field's response): 4.2 min on 16 vCPUs (Intel Xeon)."]}}